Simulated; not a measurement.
{"formula": "NaCaAcBr6", "space_group": "P-31c", "property": "orbital make-up of the electronic states", "method": {"name": "r²SCAN+rVV10, with Löwdin's projections of the states", "program": "our DFT code", "known_error": "In our tests on 61 crystals, our DFT code and VASP agreed within 0.05 eV on a centre and 1 point on a share nine times in ten, but another choice of orbitals often changes a share by 10 to 60% of itself, and typically moves a centre by 0.1 eV, or by 0.3 for an early metal's d and 0.7 for a metal's p."}, "notes": ["Our DFT code projects the states on free atoms' orbitals, made orthogonal by Löwdin's method, and our own script averages over energy, so counts and shares are approximate.", "A shell's centre is the mean energy of the middle 80% of its filled states, over all its element's atoms, and its marks are the means around their 10% and 90% points. Its count includes its share of the bonds, so a formally empty shell has one too.", "Energies are from the valence-band top, and states are counted down to −12 eV, or −17 for Ac 6d and Br 4p. A shell may have gaps between its marks, so its centre is a mean and needn't be a level. Weight in a distant band can pull a mark far out, and the centre too.", "The shares of the highest filled and the lowest empty state are means over any states that are degenerate with them. Those within 0.3 eV can differ, since a flatter band nearby can outweigh that state.", "The rest of the states lies in shells that aren't named, such as most elements' outer s, or in no orbital, as between the atoms. Most metals' empty p shells aren't projected on, so their neighbours' counts and shares take in part of that weight.", "The empty d shell of Ca is projected on for the shares, and not for the counts.", "The d shells of Ca and Ac are wide enough to take in part of the neighbours' states, so their weight in the filled states can be too high.", "The f shell of Ac is empty in the free atom, so its count is mixed in from other states, and its weight in the filled states depends much on the projection.", "These states are calculated without spin–orbit coupling, which would split Br 4p.", "The remaining notes are on the crystal's structure and ground state.", "The gap of a halide in r²SCAN+rVV10 is typically 25 to 35% too narrow, by our tests."], "values": {"filled_shells": {"Ac 6d": {"electrons_per_atom": 1.6, "centre_eV": null, "lower_mark_eV": null, "upper_mark_eV": -0.9}, "Ac 5f": {"electrons_per_atom": 0.4, "centre_eV": -0.97, "lower_mark_eV": -1.9, "upper_mark_eV": -0.3}, "Br 4p": {"electrons_per_atom": 5.5, "centre_eV": -1.15, "lower_mark_eV": -2.1, "upper_mark_eV": -0.3}}, "shares_within_0.3_eV_of_the_valence_band_top_percent": {"Br 4p": 97, "Ac 6d": 1, "Ac 5f": 1}, "shares_within_0.3_eV_of_the_conduction_band_bottom_percent": {"Ac 6d": 59, "Ca 3d": 21, "Br 4p": 7, "Ac 5f": 1, "the rest": 11}, "shares_of_the_highest_filled_state_percent": {"Br 4p": 97, "Ac 5f": 2}, "shares_of_the_lowest_empty_state_percent": {"Ac 6d": 59, "Ca 3d": 22, "Br 4p": 6, "the rest": 12}}, "structure": {"cell": {"a": 7.502, "c": 12.749}, "sites": [["Na", "2b", 0, 0, 0], ["Ca", "2c", "1/3", "2/3", 0.25], ["Ac", "2d", "2/3", "1/3", 0.25], ["Br", "12i", 0.0161, 0.3485, 0.1226]], "relaxed_in": "r²SCAN+rVV10", "starting_structure": "a calculated one from the Alexandria database"}, "ground_state": {"method": "r²SCAN+rVV10", "program": "our DFT code", "energy_above_hull_meV_per_atom": 79, "magnetic_order": "none"}, "notes_on_the_results": {"notes": ["Part of Ac 6d lies far down, among the s bands, which pull its lower mark down to −13.3 eV, and can pull its centre too, which comes out at −3.37 eV, so neither is given as a value."]}, "run_times": {"this_property": ["Our DFT code, r²SCAN+rVV10 single point with density of states, 2 runs (18 atoms, 48 k-points, 405-point k-mesh for the density of states): 53 to 59 s each on 16 vCPUs (Intel Xeon).", "Of these, the runs added for the analysis of the shells (methods run: r²SCAN+rVV10) used 14 vCPU-minutes.", "Of these, the runs added for the analysis of the band edges (methods run: r²SCAN+rVV10) used 16 vCPU-minutes.", "A calculation may also rest on runs that weren't added for it."]}}